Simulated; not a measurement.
{"formula": "CaAl4O7", "space_group": "C2/c", "property": "point defect", "of": {"defect": "Li on Ca's site"}, "method": {"name": "r²SCAN supercell at one k-point, searched from several starting structures in PBEsol, corrected for its size, and set against HSE06's band edges", "program": "VASP 6.6.1, with our DFT code for the band edges and the permittivity, and pydefect 0.10.1 for the correction", "known_error": "Twenty-four acceptors' levels were 0.26 eV from measured ones on average, and mostly too deep; formation energies were 0.5 eV off for Schottky and Frenkel pairs, nearly all in halides, and a like calculation of neutral oxygen vacancies was 0.8 eV off."}, "notes": ["Charges from +3 to −1 were calculated, in a supercell of 96 atoms whose images lie 10.4 Å apart. There, at one mean-value k-point, away from Γ, VASP relaxed 13 defect structures with PBEsol, and then, with r²SCAN, the best at each charge that the defect held. A relaxation stops, often at its first step in the second functional, once it is predicted to gain under 4 meV more in the first or 8 meV in the second, and that gain is counted. One that runs out of steps may have up to 50 meV left. The size correction (after Kumagai and Oba) uses a static permittivity of 6.2 to 13.5 by axis.", "The remaining notes are on the crystal's structure and ground state.", "The gap in r²SCAN is typically 20 to 30% too narrow, by our tests."], "caution": "Some of these results are doubtful; see the notes after them.", "values": {"host_band_gap_eV": 5.83, "stable_charges": [0, -1], "transition_levels": [{"charges": "0/-1", "above_valence_band_eV": 0.92, "below_conduction_band_eV": 4.9}], "formation_energy_with_fermi_level_at_valence_band_top_eV": {"0": 3.44, "-1": 4.36}, "formation_energy_with_fermi_level_in_mid_gap_eV": 1.44, "growth_for_these_energies": {"favours_the_defect": "most", "chemical_potentials_from_elements_at_0_K_eV": {"Li": -3.38, "Ca": -5.64}, "in_equilibrium_with": ["O₂ gas at 1000 K and 1 bar", "solid CaAl₂O₄ from the Materials Project", "solid LiAl₅O₈ from the Materials Project"]}, "unpaired_electrons": {"0": 1, "-1": 0}, "capture_of_a_carrier": {"charge_before": 0, "captures": "electron", "zero_phonon_line_eV": 4.9, "relaxation_energy_eV": 1.3, "mean_phonon_energy_meV": 72, "huang_rhys_factor": 18.0, "classical_barrier_to_nonradiative_capture_eV": 2.49, "emission_peak_if_radiative_eV": 3.6, "emission_width_at_300_K_eV": 0.77}}, "structure": {"cell": {"a": 12.855, "b": 8.876, "c": 5.449, "beta": 106.51}, "sites": [["Ca", "4e", 0, 0.1937, 0.25], ["Al", "8f", 0.1204, 0.4405, 0.7442], ["Al", "8f", 0.1632, 0.0861, 0.8038], ["O", "4e", 0, 0.4681, 0.25], ["O", "8f", 0.1152, 0.0532, 0.0689], ["O", "8f", 0.1185, 0.2549, 0.6489], ["O", "8f", 0.1929, 0.4436, 0.0808]], "relaxed_in": "r²SCAN", "starting_structure": "a measured one from the Crystallography Open Database"}, "ground_state": {"method": "r²SCAN", "program": "our DFT code", "energy_above_hull_meV_per_atom": 3, "magnetic_order": "none"}, "notes_on_the_results": {"notes": ["Aligned by the mean electrostatic potential, HSE06's valence-band top lies 0.83 eV below r²SCAN's, and its conduction-band bottom 0.22 eV above r²SCAN's, whose gap is 4.78 eV with the supercell's settings. Unless it is said below, a deep level stays put while those edges move, so its depth changes by that edge's shift.", "At a charge of −1, it has 5 O at 2.22 to 2.39 Å, where Ca had 5 O at 2.34 to 2.44 Å. At a charge of 0, with one unpaired electron and 76% of the atoms' spin on two O, it has 5 O at 2.19 to 2.53 Å, where Ca had 5 O at 2.34 to 2.44 Å.", "These energies put the crystal 3 meV per atom above its competing phases of other formulas, which is within the functional's error, so it is taken as level with them, which narrows the chemical potentials' range or fixes them.", "At a charge of 0 the defect can capture an electron from the conduction-band bottom, which frees 4.90 eV. The atoms then move, by 2.5 amu^½ Å in mass-weighted distance, and give 1.30 eV to phonons, so the emission peaks at 3.60 eV. Of that relaxation, 0.40 eV is the correction for the cell's size, mostly for the ions' polarisation beyond it. The motion and its forces are only those within the cell. By the forces that set off that motion, the phonons' mean energy is 72 meV, and so the Huang–Rhys factor is 18. That makes the band 0.72 eV wide at half its height in the cold, and 0.77 eV at 300 K. The two states' parabolas cross 2.5 eV up, which is the classical barrier to capture without light. Any error in HSE06's gap passes into these energies. Stiff modes rule the phonons' mean energy, so the Huang–Rhys factor is a lower bound. In our tests in GaN, this method's emission peaks were 0.15 to 0.9 eV too low.", "O₂ is taken as no richer than at 1000 K and 1 bar, and all else is at 0 K. With the Fermi level less than 1.47 eV below the conduction-band bottom its energy is below zero, so it would form until it had pushed the Fermi level back.", "Only the nearest neighbours are listed, so longer bonds may be left out. HSE06 often makes so wide a gap too narrow, by a few tenths of an eV or, in the widest, by over 2 eV, so levels may lie further from one edge or both than is given, and one just inside the true gap may be missed. The edges' error also passes into the formation energies of charged states, and of those with a shallow or localised carrier."]}, "run_times": {"this_property": ["Our DFT code, r²SCAN single point (24 atoms, 36 k-points): 13 s on 4 vCPUs (AMD EPYC).", "Our DFT code, HSE06 single point (24 atoms, 30 k-points): 58 s on 16 vCPUs (AMD EPYC).", "Our DFT code, r²SCAN single point with band energies (24 atoms, 60 k-points, bands at 4 k-points): 16 s on 4 vCPUs (AMD EPYC).", "Our DFT code, r²SCAN DFPT Γ-point phonons, permittivity and Born charges with their ground state (24 atoms, 36 k-points, further k-points of its own for the field's response): 36 s on 16 vCPUs (AMD EPYC).", "pydefect, finite-size charge corrections, 15 runs: 2 to 3 s each on 4 vCPUs, summing to 40 s.", "Its runs, timed or not, include those on the perfect crystal, and any on an element, but not those behind its hull of competing phases."]}}